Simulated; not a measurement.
{"formula": "Zr3Co2Ga4", "space_group": "C2/m", "property": "relaxed structure and formation energy", "method": {"name": "r²SCAN", "program": "dft", "known_error": "On magnetic metals in our tests, it missed measured formation enthalpies by 0.08 eV per atom and volumes by 2% on average. Its competing phases and elements may have used any of our builds. Put on one zero, their energies agreed within 0.13 meV per atom in nine of ten, but about one magnetic run in fifty ended in another state."}, "notes": ["A learned potential took the relaxation's first steps, and DFT finished it. No distortion of lower symmetry was looked for, except any that an order of spins or orbitals brings, so the crystal may be unstable against one.", "The hull is built from a list of measured and predicted phases of these elements, in the same method. Most of those were relaxed by a learned potential and then loosely by DFT, which in a few left the potential's cell as it was.", "In our tests the cohesive energies of 22 transition metals missed by 0.4 eV per atom on average, and a compound carries its elements' errors in proportion.", "The states at the Fermi level are averaged over about 0.1 eV.", "A label such as Zr1 counts that element's sites, in the structure's order.", "The formation energy is relative to ω-Zr (lower in r²SCAN than its usual form), ferromagnetic fcc Co (lower in r²SCAN than its usual form) and α-Ga.", "r²SCAN puts the magnetic metals Cr, Fe and Co too low in energy beside many of their compounds, so one that has been made can seem unstable, most of all where that element is among its competing phases. In our tests, the formation energies of CoSb, Co₂P, Zr₂Co, HfCo₂, FeGe, FeSi and Cr₃Si lay about 0.1 to 0.2 eV per atom above measured ones, but those of Pt's alloys with Cr or Fe (CrPt₃, FePt, FePt₃ and Fe₃Pt) lay about as far below.", "r²SCAN can give a metal moments that are too large, or that the real one lacks, and can choose the wrong order."], "structure": {"cell": {"a": 9.987, "b": 4.1, "c": 7.852, "beta": 110.27}, "sites": [["Zr", "2a", 0, 0, 0], ["Zr", "4i", 0.3593, 0, 0.3174], ["Co", "4i", 0.3174, 0, 0.642], ["Ga", "4i", 0.0795, 0, 0.3952], ["Ga", "4i", 0.2878, 0, 0.9314]], "relaxed_in": "r²SCAN", "before_relaxation": {"source": "a calculated one from the Alexandria database", "space_group": "C2/m", "cell": {"a": 10.061, "b": 4.109, "c": 7.825, "beta": 110.78}, "sites": [["Zr", "2a", 0, 0, 0], ["Zr", "4i", 0.3606, 0, 0.3174], ["Co", "4i", 0.315, 0, 0.6349], ["Ga", "4i", 0.0785, 0, 0.3916], ["Ga", "4i", 0.2896, 0, 0.9288]]}}, "values": {"formation_energy_eV_per_atom": -0.544, "energy_above_hull_meV_per_atom": 35, "cohesive_energy_eV_per_atom": 4.75, "band_gap_eV": 0.0, "states_at_fermi_level_per_eV_per_atom": 0.44, "unenhanced_sommerfeld_coefficient_mJ_per_K2_per_mol_of_atoms": 1.04, "density_g_per_cm3": 7.38, "volume_Å3_per_atom": 16.75, "magnetic_order": "antiferromagnetic", "kind_of_order_is_decided_in_this_method": true, "net_moment_μB_per_formula_unit": 0.0, "dimensions_of_bonding": 3, "is_polar": false, "nearest_neighbours_Å": {"Co–Ga": 2.36, "Zr–Co": 2.72, "Zr–Ga": 2.86}, "neighbours": {"Zr1": "8 Ga (4 at 2.86, 2 at 2.92 and 2 at 3.10 Å), 4 Co at 3.45 Å and 2 Zr at 3.59 Å", "Zr2": "4 Co (1 at 2.72, 2 at 2.79 and 1 at 3.13 Å), 8 Ga at 2.86 to 3.06 Å and 2 Zr at 3.25 and 3.59 Å", "Co": "4 Ga (2 at 2.36, 1 at 2.39 and 1 at 2.49 Å), 4 Zr (1 at 2.72, 2 at 2.79 and 1 at 3.13 Å) and 2 Co at 2.98 Å", "Ga1": "3 Co (2 at 2.36 and 1 at 2.49 Å), 1 Ga at 2.65 Å and 6 Zr at 2.91 to 3.06 Å", "Ga2": "1 Co at 2.39 Å, 2 Ga at 2.55 Å and 6 Zr (5 at 2.86 and 1 at 3.10 Å)"}, "lowest_mixture_of_other_formulas": [{"formula": "Zr3CoGa5", "space_group": "P-62m", "share_of_atoms": 0.5, "formation_energy_eV_per_atom": -0.618, "structure_is_by_analogy": true}, {"formula": "Co2ZrGa", "space_group": "Fm-3m", "share_of_atoms": 0.333, "formation_energy_eV_per_atom": -0.434, "structure_is_from": "the Materials Project"}, {"formula": "ZrGa", "space_group": "I4_1/amd", "share_of_atoms": 0.167, "formation_energy_eV_per_atom": -0.724, "structure_is_from": "the Materials Project"}], "energy_above_that_mixture_meV_per_atom": 30}, "notes_on_the_results": {"notes": ["The crystal lies 35 meV per atom above another structure of this formula, one built by analogy with a form of Tm₃Co₂In₄, in space group P-6. That structure has a formation energy of −0.579 eV per atom and 16.0 Å³ per atom, and is listed with 9 atoms in its primitive cell. On its own mesh of k-points, that structure's gap is zero in r²SCAN."]}, "run_times": {"relaxation_and_ground_state": ["The learned potential PET-OMat, first guess at the structure, which DFT may not use (9 atoms): 7 s on 4 vCPUs (Intel Xeon).", "r²SCAN single point, 2 runs (9 atoms): 11 s (240 k-points, light settings) and 18 s (72 k-points, spin-polarised) on 4 vCPUs (Intel Xeon).", "r²SCAN single point, 20 runs (spin-polarised): from 5 s (9 atoms, 240 k-points, light settings) to 67 s (18 atoms, 288 k-points) on 16 vCPUs, summing to 7.1 min.", "r²SCAN relaxation, 4 runs (spin-polarised): from 28 s (18 atoms, 144 k-points, 6 steps) to 1.9 min (18 atoms, 140 k-points, 6 steps) on 16 vCPUs, summing to 3.5 min.", "r²SCAN single point with band energies (18 atoms, 288 k-points, bands at 388 k-points, spin-polarised): 2.0 min on 16 vCPUs (Intel Xeon).", "Together these used 3.4 vCPU-hours."]}}